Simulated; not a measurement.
{"property": "core-level binding energies and their shifts (XPS)", "surface": "bare Ru(0001)", "species": "CH3F (fluoromethane), adsorbed whole. Its F is bonded to 1 Ru of the surface.", "structure_from": "r²SCAN+rVV10 in our DFT code relaxed it, after a search with a learned potential. It's the lowest structure found in which the adsorbate stays whole, and its reactions, which may lead lower, weren't searched for. In that functional it lies at -0.42 eV from the clean slab and the free adsorbate.", "series": ["Core levels after adsorption of the fluoromethanes on bare Ru(0001), changing the number of F", "Core levels after adsorption of compounds of C on bare Ru(0001), changing the ligands", "Core levels after adsorption of CH3F on the close-packed faces of bare metals, changing the metal", "Core levels after adsorption of CH3F on the metals, nitrides and oxides that meet in selective deposition, changing the surface", "Core levels after adsorption of CH3F on Ru(0001), changing how the surface is ended"], "slab": "The slab was cut from the bulk crystal, with 4 atomic layers. The lowest 2 are held at the bulk's places. Here its cell has 64 Ru, C, 3 H and F in all, on 1.01 nm², which makes 0.99 of the added species per nm².", "definition": "A binding energy is the energy that takes one electron out of that atom's core shell, with the other electrons relaxed and the nuclei held, as in the main line of an X-ray photoelectron spectrum (XPS). It counts from the Fermi level. For a shift from a gas, the clean face's work function is added. A shift is this line less the other, so that a positive one is a higher binding energy. Its initial-state part is the change in the depth of the shell's Kohn–Sham level without a hole, and its final-state part is the rest, which is negative where the hole is better screened. Satellites, multiplets and vibrations are left out.", "method": "Plane-wave PAW DFT in VASP 6.6.1, in r²SCAN, RPBE and PBEsol, all on that one structure, with a cutoff of 450 eV, real-space projectors, Gaussian smearing of 0.15 eV, a shifted 3×3 mesh, and the Coulomb kernel cut off across the vacuum. The PAW files are Ru, C, H and F. Each energy is the difference of two self-consistent total energies, with and without the hole (ΔSCF). The hole is spherical and has no spin, and the rest of the core is frozen. The runs have no spin. The electron goes to the Fermi level. Our own classical correction, for a charge and its mirror image with the calculated dipole, takes out the repulsion of the hole's periodic images. Charges are Bader's, from critic2, and count the hole's own. They're only a rough guide to a shift, since a hole makes its atom's basin swell, and the border between two atoms of one element moves easily. So a species' gain of Bader electrons overstates what the hole draws from the slab, most of all where its atom is bonded to the surface. A bond here is a distance within about 0.4 Å of the sum of two covalent radii.", "scale": "The calculation gives only differences, so each functional is made to match one measured line of each element, which no shift depends on: F 1s at 694.31 eV in HF gas (as given by Beach, 1985); C 1s at 290.84 eV in CH4 gas (as given by Wang and Chong, 2025); Ru 3d5/2 at 280 eV from the Fermi level in ruthenium (as given by the X-Ray Data Booklet).", "known_errors": "Our lab check was on faces of metals, clean and with atoms or small molecules. r²SCAN missed 19 measured shifts of the substrate's own top atoms by 0.07 eV on average, or 20% of their mean size (RPBE by 0.06 eV and PBEsol by 0.06 eV), and by 0.1 at most, and had the right sign in 15 of the 15 of 0.2 eV or more. It missed 34 binding energies by 0.20 eV on average, or 0.05% (RPBE by 0.26 eV and PBEsol by 0.27 eV), and by 0.7 at most. In a change of those from one species or surface to another it missed by 0.29 eV, or 23% of the changes' mean size. That met our own marks. It had no case like this one, with such a species on this sort of substrate, so these values' errors may be larger. On the molecules by which we chose the PAW files, r²SCAN's shifts differed on average from those of all-electron PySCF, whose whole core relaxes, by 0.03 eV for F (3%; 8 molecules; 0.01 eV in the final-state part alone), 0.05 eV for C (1%; 10 molecules; 0.03 eV in the final-state part alone) and 0.34 eV for Ru (5%; 3 molecules; 0.07 eV in the final-state part alone). In tests on Al, Cu or Ru, a line moved by 0.02 eV on average and 0.07 at most with the holes twice as far apart, at the same coverage (6 holes, in PBEsol); by 0.01 eV on average and 0.02 at most with a finer k-mesh (6 holes, in PBEsol); by 0.04 eV on average and 0.14 at most with a cutoff of 600 eV and exact projectors (6 holes, in r²SCAN). At the top of a tall species the holes' distance moved one by 0.11 eV. No thicker slab of a metal was tested. No shift of a surface species from a free molecule was checked against measurements, and such a one also has the error of the face's vacuum level. The lines are for this coverage, and include the field of the species in the other cells. In three PBEsol tests outside metals, a quarter of the coverage moved a line by 0.14 to 0.37 eV, or 14 to 27% of the species' change to the vacuum level. A line also depends on its structure: bonds 0.02 Å shorter moved one molecule's Hf 4f by 0.22 eV.", "substrate": {"about": "Its own lines are of a hole in a supercell of 96 atoms of the bulk crystal, at the slab's calculated lattice. The scales' crystals have lattices of their own, so even a pure metal's line can differ a little from the one that sets its scale.", "binding_energy_eV": {"Ru 3d5/2": {"r²SCAN": 279.99, "RPBE": 280.0, "PBEsol": 279.99}}, "clean_face's_work_function_eV": {"r²SCAN": 5.05, "RPBE": 4.87, "PBEsol": 5.17}, "work_function_with_the_species_in_r²SCAN_eV": 4.38}, "lines": [{"line": "F 1s", "atom": "F1", "which_is": "F in CH3F, bonded to C, and to Ru of the surface", "atoms_like_it_with_itself": 1, "bond_lengths_ang": {"C": [1.42], "surface Ru": [2.39]}, "height_over_the_clean_face's_outermost_heavy_atom_ang": 2.4, "binding_energy_eV": {"r²SCAN": 686.39, "RPBE": 686.29, "PBEsol": 686.25}, "shifts": [{"from": "free CH3F's F bonded to C", "eV": {"r²SCAN": -1.41, "RPBE": -1.68, "PBEsol": -1.53}, "initial-state_part_in_r²SCAN_eV": 1.81, "final-state_part_in_r²SCAN_eV": -3.22}], "in_r²SCAN": {"bader_charge_without_and_with_the_hole_e": [-0.68, -0.02], "species'_gain_of_bader_electrons_with_the_hole": 0.35, "correction_for_the_hole's_images_already_included_eV": -0.04}}, {"line": "C 1s", "atom": "C2", "which_is": "C in CH3F, bonded to 3 H and F", "atoms_like_it_with_itself": 1, "bond_lengths_ang": {"H": [1.09, 1.09, 1.09], "F": [1.42]}, "height_over_the_clean_face's_outermost_heavy_atom_ang": 3.2, "binding_energy_eV": {"r²SCAN": 286.78, "RPBE": 286.63, "PBEsol": 286.47}, "shifts": [{"from": "free CH3F's C bonded to 3 H and F", "eV": {"r²SCAN": -1.77, "RPBE": -2.0, "PBEsol": -1.9}, "initial-state_part_in_r²SCAN_eV": 1.08, "final-state_part_in_r²SCAN_eV": -2.85}], "in_r²SCAN": {"bader_charge_without_and_with_the_hole_e": [0.44, -0.6], "species'_gain_of_bader_electrons_with_the_hole": 0.47, "correction_for_the_hole's_images_already_included_eV": -0.06}}, {"line": "Ru 3d5/2", "atom": "Ru3", "which_is": "surface Ru bonded to 9 Ru, and to F of the species", "atoms_like_it_with_itself": 1, "bond_lengths_ang": {"Ru": "2.59 to 2.72", "species F": [2.39]}, "height_over_the_clean_face's_outermost_heavy_atom_ang": 0.0, "binding_energy_eV": {"r²SCAN": 279.74, "RPBE": 279.73, "PBEsol": 279.76}, "shifts": [{"from": "the substrate's own line", "eV": {"r²SCAN": -0.26, "RPBE": -0.27, "PBEsol": -0.23}, "initial-state_part_in_r²SCAN_eV": -0.19, "final-state_part_in_r²SCAN_eV": -0.07}], "in_r²SCAN": {"bader_charge_without_and_with_the_hole_e": [0.08, -0.2], "correction_for_the_hole's_images_already_included_eV": 0.0}}], "agreement_of_the_functionals": {"shifts_whose_sign_they_agree_on": 3, "shifts_whose_sign_they_disagree_on": 0, "their_mean_span": "0.18 eV, or 16% of the shifts' mean size"}, "clean_face's_top_atoms'_binding_energies_in_r²SCAN_eV": ["Ru bonded to 9 Ru, 0.0 Å deep: 279.65", "Ru bonded to 12 Ru, 2.0 Å deep: 280.16"], "structure": {"about": "In Å, with z along the outward normal. The atoms with lines are numbered, and the rest of the species and the slab's nearest atoms follow.", "cell_ang": [[10.788, 0.0, 0.0], [-5.394, 9.343, 0.0], [0.0, 0.0, 21.0]], "atoms": ["F1 0.00 0.00 0.00", "C2 0.00 1.16 0.81", "Ru3 -0.01 0.10 -2.39", "H -0.90 1.73 0.58", "H 0.89 1.73 0.57", "H 0.01 0.81 1.85", "Ru -1.35 0.87 -4.46", "Ru 1.34 0.87 -4.46", "Ru 0.00 -1.46 -4.46", "Ru -1.37 2.45 -2.42", "Ru 1.35 -2.25 -2.42", "Ru 2.70 0.10 -2.42", "Ru -2.72 0.10 -2.42", "Ru 1.35 2.45 -2.42", "Ru -1.37 -2.25 -2.42"]}, "run_times": ["the ground state of a slab in VASP, in PBEsol and then RPBE and then r²SCAN (69 atoms): 1,362 s on 16 vCPUs (AMD EPYC).", "a core hole of a slab in VASP, in PBEsol and then RPBE and then r²SCAN, 3 runs (69 atoms): 1,552 to 2,656 s each on 16 vCPUs (AMD EPYC, Intel Xeon)."]}